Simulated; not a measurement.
{"formula": "CdSnAs2", "space_group": "I-42d", "property": "sound speeds, the Debye temperature, and rough estimates of the thermal conductivity", "method": {"name": "Christoffel's equation for sound, starting from the crystal as relaxed in vdW-DF2", "program": "VASP 6.6.1", "run_in": "vdW-DF2", "by_quantity": ["Debye temperature, longitudinal speed of sound, transverse speed of sound: vdW-DF2, from the elastic constants"], "in_general": "The elastic constants, from strained cells in the ground state's own method, give the speeds and the Debye temperature. Cahill's model gives the conductivity of a glass, and Slack's formula a rough one for the crystal, with no scattering calculated and the anharmonicity guessed from Poisson's ratio. In our test on 51 measured crystals, with r²SCAN's elastic constants, Slack's was typically off by a factor of 2.6, either way. The ground state's own program gives the stresses. Our own scripts fit the elastic constants to them, and apply the published formulas."}, "structure": {"cell": {"a": 6.408, "c": 12.575}, "sites": [["Cd", "4a", 0, 0, 0], ["Sn", "4b", 0, 0, 0.5], ["As", "8d", 0.2534, 0.25, 0.125]], "relaxed_in": "vdW-DF2", "starting_structure": "a calculated one from the Materials Project"}, "values": {"longitudinal_sound_speed_of_a_polycrystal_in_km/s": 3.55, "shear_sound_speed_of_a_polycrystal_in_km/s": 1.95, "Debye_mean_of_the_sound_speeds_in_km/s": 2.16, "highest_sound_speed_in_any_direction_in_km/s": 3.78, "lowest_sound_speed_in_any_direction_in_km/s": 1.56, "acoustic_impedance_of_a_polycrystal_in_MRayl": 17.4, "Debye_temperature_from_the_elastic_constants_in_K": 202, "least_lattice_thermal_conductivity_at_300_K_by_Cahill's_model_in_W/(m_K)": 0.4, "lattice_thermal_conductivity_at_300_K_by_Slack's_formula_in_W/(m_K)": 2.3}, "notes_on_the_results": {"notes": ["Sound, from the elastic constants by VASP's vdW-DF2: in a polycrystal 3.55 km/s lengthwise and 1.95 in shear, from a bulk modulus of 36.7 GPa, a shear modulus of 18.7 GPa and a density of 4.90 g/cm³. Its acoustic impedance is 17.4 MRayl.", "The three waves' speeds in km/s are 3.29, 2.28 and 2.23 along a; 3.26, 2.28 and 2.28 along c. Over all directions they range from 1.56 to 3.78.", "Debye temperature: 202 K, from a mean speed of 2.16 km/s, which is over the single crystal's directions and weights the slowest waves most.", "Cahill's model gives 0.40 W/(m K) at 300 K for the conductivity that its lattice would have as a glass, which is roughly the least that it could have.", "Slack's formula gives 2.3 W/(m K) at 300 K, for 8 atoms in the primitive cell and a Grüneisen parameter of 1.67, which is only guessed from Poisson's ratio, 0.28. No scattering of phonons was calculated."]}, "run_times": {"this_calculation": ["The learned potential PET-OMat, finite-difference Hessian to precondition DFT's relaxation, 4 runs (8 atoms): 9 to 10 s each on 4 vCPUs (Intel Xeon), summing to 37 s.", "VASP, vdW-DF2 relaxation in a fixed cell for the elastic constants, 4 runs (8 atoms, 11×11×11 k-mesh, 3 steps): 11 to 43 min each on 16 vCPUs, summing to 1.7 h.", "Together these used 28 vCPU-hours."]}}